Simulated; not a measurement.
{"formula": "SrMg2As2", "space_group": "P-3m1", "property": "point defect", "of": {"defect": "O on As's site"}, "method": {"name": "HSE06 supercell at one k-point, with the atoms held where r²SCAN+rVV10 left them after a search in PBEsol, and corrected for its size", "program": "VASP 6.6.1, with our DFT code for the band gap and the permittivities, and pydefect 0.10.1 for the correction"}, "notes": ["Charges from +1 to −1 were calculated, in a supercell of 50 atoms whose images lie 10.6 Å apart. There, at one mean-value k-point, away from Γ, VASP relaxed ten defect structures with PBEsol, and then, with r²SCAN+rVV10, the best at each charge that the defect held. A relaxation stops, often at its first step in the second functional, once it is predicted to gain under 4 meV more in the first or 8 meV in the second, and that gain is counted. One that runs out of steps may have up to 50 meV left. The size correction (after Kumagai and Oba) uses a static permittivity of 12.4 to 14.2 by axis.", "Only the nearest neighbours are listed, so longer bonds may be left out.", "The remaining notes are on the crystal's structure and ground state.", "The gap in r²SCAN+rVV10 is typically 20 to 30% too narrow, by our tests."], "structure": {"cell": {"a": 4.401, "c": 7.385}, "sites": [["Sr", "1a", 0, 0, 0], ["Mg", "2d", "1/3", "2/3", 0.3715], ["As", "2d", "1/3", "2/3", 0.738]], "relaxed_in": "r²SCAN+rVV10", "starting_structure": "a calculated one from the Materials Project"}, "values": {"host_band_gap_eV": 1.95, "stable_charges": [1, 0], "transition_levels": [{"charges": "+1/0", "above_valence_band_eV": 1.54, "below_conduction_band_eV": 0.41}]}, "ground_state": {"method": "r²SCAN+rVV10", "program": "our DFT code", "energy_above_hull_meV_per_atom": 0, "magnetic_order": "none"}, "notes_on_the_results": {"notes": ["VASP then ran HSE06 on three of the defect's structures and on the perfect cell, with the atoms held. Those are the states that were stable in r²SCAN or might become so, and the hybrid hasn't tested any other charge. The valence-band top is the perfect cell's highest level, moved by r²SCAN's step from its k-point to the true top, and the gap of 2.0 eV is HSE06's by our DFT code.", "As the Fermi level rises through the gap, the defect's charge goes from +1 to 0. (+1/0) lies 1.54 eV above the valence-band top and 0.41 eV below the conduction-band bottom. No negative state was found to be stable in the gap (though the crossing (0/−1) lies only 0.06 eV inside the conduction band).", "Counting from the valence-band top, the study from r²SCAN+rVV10's energies, in the same gap, has (+1/0) at 1.49 eV.", "At a charge of +1, it has 4 Mg at 2.06 to 2.15 Å, where As had 4 Mg at 2.67 to 2.71 Å and 3 Sr at 3.19 Å (of which 3 Sr are now 3.94 Å away), and lies 0.8 Å off the site. At a charge of 0, with one unpaired electron and 54% of the atoms' spin on one O and three Sr, it has 4 Mg at 1.99 to 2.08 Å, where As had 4 Mg at 2.67 to 2.71 Å and 3 Sr at 3.19 Å (of which 3 Sr are now 4.00 Å away), and lies 1.0 Å off the site."], "on_the_method": {"known_error": "Twenty donors' levels were 0.13 eV from measured ones on average, but the eight deeper than 0.1 eV were 0.3 off and the worst 1.2."}}, "run_times": {"this_property": ["Our DFT code, r²SCAN single point, 2 runs (5 atoms): 6 s (75 k-points) and 7 s (375 k-points) on 4 vCPUs (AMD EPYC).", "Our DFT code, r²SCAN single point with band energies, 2 runs (5 atoms, 75 k-points): 7 s (bands at 25 k-points) and 9 s (bands at 69 k-points) on 4 vCPUs (AMD EPYC).", "Our DFT code, HSE06 single point with band energies (5 atoms, 75 k-points, bands at 4 k-points): 20 s on 16 vCPUs (AMD EPYC).", "Our DFT code, r²SCAN single point with band energies (5 atoms, 196 k-points, bands at 4 k-points): 6 s on 4 vCPUs (AMD EPYC).", "Our DFT code, r²SCAN DFPT Γ-point phonons, permittivity and Born charges with their ground state (5 atoms, 144 k-points, 320-point k-mesh for the density and further k-points of its own for the field's response): 20 s on 16 vCPUs (AMD EPYC).", "pydefect, finite-size charge corrections, 12 runs: 2 to 3 s each on 4 vCPUs, summing to 26 s.", "Its runs, timed or not, include those on the perfect crystal, and the semilocal search for the defect's structures."]}}